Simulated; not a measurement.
{"formula": "Co3(P2O7)2", "space_group": "P2_1/c", "property": "Bader charges", "method": {"name": "r²SCAN+U (U = 2.3 eV on Co), with Bader's analysis of the density", "program": "our DFT code", "known_error": "In our tests on over 100 crystals, our DFT code's and VASP's mean charges of an element differed by 0.01 e in the median, and by about 0.3 e at most, in perchlorates, where our DFT code's match a calculation with all the electrons."}, "notes": ["Sites are numbered by element in the order of the structure's list, and are given only where an element's atoms differ by 0.05 e or more.", "A Bader charge is not an oxidation state: in a salt it's usually smaller, and in an alloy it also counts how the atoms share the space.", "Our own script averages the atoms' charges, and gives any maximum of the density on a bond between two like atoms of a non-metal or metalloid to those atoms.", "The remaining notes are on the crystal's structure and ground state.", "In our tests on oxides, the gap in r²SCAN with a U missed measured ones by 0.5 eV on average, and was about as often too wide as too narrow.", "r²SCAN+U can choose the wrong magnetic order, or give one to a crystal that really has none."], "values": {"mean_charges_e": {"Co": 1.73, "P": 3.88, "O": -1.48}, "charges_of_unlike_sites_e": {"Co1": 1.85, "Co2": 1.67, "O1": -1.47, "O2": -1.49, "O3": -1.43, "O4": -1.47, "O5": -1.6, "O6": -1.44, "O7": -1.45}, "mean_basin_volumes_Å3": {"Co": 8.4, "P": 2.8, "O": 14.4}}, "structure": {"cell": {"a": 7.196, "b": 7.783, "c": 9.269, "beta": 109.77}, "sites": [["Co", "2a", 0, 0, 0], ["Co", "4e", 0.1956, 0.1251, 0.5312], ["P", "4e", 0.1137, 0.7121, 0.8019], ["P", "4e", 0.4007, 0.0406, 0.2895], ["O", "4e", 0.0011, 0.2137, 0.8711], ["O", "4e", 0.0345, 0.5796, 0.8884], ["O", "4e", 0.1312, 0.615, 0.3795], ["O", "4e", 0.2664, 0.1069, 0.1318], ["O", "4e", 0.3257, 0.6507, 0.8095], ["O", "4e", 0.3721, 0.152, 0.4137], ["O", "4e", 0.3851, 0.5127, 0.1923]], "relaxed_in": "r²SCAN+U (U = 2.3 eV on Co)", "starting_structure": "a calculated one from the Materials Project"}, "ground_state": {"method": "r²SCAN+U", "program": "our DFT code", "energy_above_hull_meV_per_atom": 42, "magnetic_order": "antiferromagnetic", "kind_of_order_is_decided_in_this_method": false}, "notes_on_the_results": {"notes": ["The basins leave out 2% of the cell, where the density is under 0.001 electrons per bohr³."]}, "run_times": {"this_property": ["Our DFT code, r²SCAN+U single point with Bader charges (42 atoms, 96 k-points, spin-polarised): 3.3 min on 16 vCPUs (AMD EPYC)."]}}